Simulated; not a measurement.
{"formula": "ZrSiO4", "space_group": "I4_1/amd", "property": "a dopant's or impurity's charge states, levels and formation energy", "of": {"defect": "interstitial Ti"}, "series": ["Guests between the atoms in ZrSiO4 (I4_1/amd)", "Ti between the atoms in different crystals"], "results": {"r²SCAN": {"method": {"name": "r²SCAN supercell at one k-point, searched from several starting structures in PBEsol, corrected for its size, and set against HSE06's band edges, with the energies of the states that are stable or nearly so from a larger supercell of 252 atoms", "program": "VASP 6.6.1 for the supercells and the alignment of the band edges, and our DFT code for the host's permittivities, gap in HSE06 and competing phases, with our own scripts for the search, the relaxations and the size correction", "known_error": "As it's run here, against 10 measured levels of interstitials (all in Si or Ge), this method was 0.08 eV off on average, or 7% of the gap (18% at worst), where guessing mid-gap is 27% off. Any that it didn't find in the gap (2) count as at its edge. That passed our mark. The tests of the method as it's run here weren't blind: the calculation, and our rules for which values count, were refined after results on those cases had been seen, though nothing was fitted to them. Formation energies were checked only for 8 interstitial 3d metals in Si, and were 0.43 eV (16%) from measured ones on average, and mostly too low.", "formation_energies": "They are VASP's, all lowered by 0.25 eV, which is our DFT code's difference from it on single points at a charge of +3, each with its own elements. That is because VASP's PAW files here are lighter. At a charge of −2 the shifted energy still lies about 0.12 eV below our DFT code's."}, "values": {"host_band_gap_in_HSE06_eV": 6.45, "stable_charges": [4, 3, 2, 1, 0, -1, -2], "transition_levels": [{"charges": "+4/+3", "above_valence_band_eV": 2.15, "below_conduction_band_eV": 4.3}, {"charges": "+3/+2", "above_valence_band_eV": 3.27, "below_conduction_band_eV": 3.18}, {"charges": "+2/+1", "above_valence_band_eV": 4.45, "below_conduction_band_eV": 2.0}, {"charges": "+1/0", "above_valence_band_eV": 5.36, "below_conduction_band_eV": 1.09}, {"charges": "0/-1", "above_valence_band_eV": 5.9, "below_conduction_band_eV": 0.55}, {"charges": "-1/-2", "above_valence_band_eV": 6.13, "below_conduction_band_eV": 0.32}], "formation_energy_with_fermi_level_at_valence_band_top_eV": {"+4": -9.71, "+3": -7.56, "+2": -4.29, "+1": 0.16, "0": 5.51, "-1": 11.42, "-2": 17.54}, "formation_energy_with_fermi_level_in_mid_gap_eV": 2.11, "growth_for_these_energies": {"favours_the_defect": "most", "chemical_potentials_from_elements_at_0_K_eV": {"Ti": -1.25}, "in_equilibrium_with": ["solid Ti₅Si₃O (structure by analogy)", "solid Ti₂O₃ from the Materials Project", "solid ZrO₂ from the Materials Project"]}, "unpaired_electrons": {"+4": 0, "+3": 1, "+2": 2, "+1": null, "0": null, "-1": 1, "-2": 2}, "capture_of_a_carrier": {"charge_before": 2, "captures": "hole", "zero_phonon_line_eV": 3.27, "relaxation_energy_eV": 0.9, "mean_phonon_energy_meV": 80, "huang_rhys_factor": 11.3, "classical_barrier_to_nonradiative_capture_eV": 1.55, "emission_peak_if_radiative_eV": 2.37, "emission_width_at_300_K_eV": 0.66}}, "bader_charges": {"method": "Bader's partition of r²SCAN's density in our DFT code, on VASP's structures and spins, in units of e. They are usually much smaller than formal charges.", "by_the_cell's_charge": {"+4": {"guest": 2.27, "nearest_neighbours": [{"element": "O", "count": 6, "mean_charge": -1.42, "in_the_perfect_crystal": -1.52}]}, "+3": {"guest": 1.99, "nearest_neighbours": [{"element": "O", "count": 6, "mean_charge": -1.5, "in_the_perfect_crystal": -1.52}]}, "+2": {"guest": 1.69, "nearest_neighbours": [{"element": "O", "count": 6, "mean_charge": -1.53, "in_the_perfect_crystal": -1.52}]}, "+1": {"guest": 1.48, "nearest_neighbours": [{"element": "O", "count": 6, "mean_charge": -1.54, "in_the_perfect_crystal": -1.52}]}, "0": {"guest": 1.23, "nearest_neighbours": [{"element": "O", "count": 6, "mean_charge": -1.56, "in_the_perfect_crystal": -1.52}]}, "−1": {"guest": 1.53, "nearest_neighbours": [{"element": "O", "count": 6, "mean_charge": -1.5, "in_the_perfect_crystal": -1.52}]}, "−2": {"guest": 1.36, "nearest_neighbours": [{"element": "O", "count": 6, "mean_charge": -1.52, "in_the_perfect_crystal": -1.52}]}}}, "second_code": {"method": "Our DFT code repeated the stable states in r²SCAN as single points on VASP's structures and spins, with its own PAW files and its own energies of the elements. It then searched each for a lower electronic state, with the spin free and the atoms held. The structures, the band edges, any change in a larger supercell and any hydrogen-like estimate are taken from the first calculation, so those aren't checked.", "levels_above_valence_band": {"(+4/+3)": {"VASP_eV": 2.15, "dft_eV": 2.2, "difference_as_percent_of_the_gap": 0.9}, "(+3/+2)": {"VASP_eV": 3.27, "dft_eV": 3.31, "difference_as_percent_of_the_gap": 0.6}, "(+2/+1)": {"VASP_eV": 4.45, "dft_eV": 4.48, "difference_as_percent_of_the_gap": 0.5}, "(+1/0)": {"VASP_eV": 5.36, "dft_eV": 5.37, "difference_as_percent_of_the_gap": 0.3}, "(0/−1)": {"VASP_eV": 5.9, "dft_eV": 5.93, "difference_as_percent_of_the_gap": 0.5}, "(−1/−2)": {"VASP_eV": 6.13, "dft_eV": 6.13, "difference_as_percent_of_the_gap": 0.0}}, "formation_energy_from_the_elements_in_mid_gap": {"dft_eV": 0.86, "difference_as_percent": -22.3}, "search_by_charge": {"+4": "It found no state more than 0.05 eV lower.", "+3": "It found no state more than 0.05 eV lower.", "+2": "It found no state more than 0.05 eV lower.", "+1": "It found no state more than 0.05 eV lower.", "0": "It found no state more than 0.05 eV lower.", "−1": "It found no state more than 0.05 eV lower.", "−2": "It found no state more than 0.05 eV lower."}}, "g0w0": {"method": "Our DFT code ran G₀W₀ from r²SCAN, without spin–orbit coupling, on the host's own cell, with a k-mesh of 3×3×3, and on the defect's closed shells, with the supercell's 96 sites and one k-point. A closed shell's quasiparticle gives the level with the atoms held, and our own code corrects that for the cell's size, taking its charge as a point. VASP's energy of the relaxation that follows is added where an electron leaves, and subtracted where one arrives. A level that takes several electrons at once is the mean of its steps. These levels weren't converged in the cell's size or checked against measurements, and a d or f level can depend strongly on the functional from which G₀W₀ starts.", "host's_gap_eV": 7.19, "levels": {"(+4/+3)": {"r²SCAN's_level_as_percent_of_HSE06's_gap": 33, "G₀W₀'s_level_above_its_valence_band_eV": 2.33, "as_percent_of_its_gap": 32, "steps": [{"from_charge": 4, "to_charge": 3, "G₀W₀'s_level_with_the_atoms_held_eV": 4.13, "r²SCAN's_relaxation_energy_eV": 1.72, "change_in_a_larger_supercell_eV": -0.08}]}}}}, "HSE06": {"method": {"name": "HSE06 supercell at one k-point, with the atoms relaxed from where r²SCAN left them after a search in PBEsol, and also from where the other hybrid did, and corrected for its size, with r²SCAN's changes of energy in a larger supercell of 252 atoms", "program": "Our DFT code, after the semilocal runs in VASP 6.6.1, with our own scripts for the search, the relaxations and the size correction", "known_error": "As it's run here, against 9 measured levels of interstitials (all in Si or Ge), this method was 0.13 eV off on average, or 12% of the gap (28% at worst), where guessing mid-gap is 26% off. Any that it didn't find in the gap (2) count as at its edge. That missed our pass mark, since it lacked over a fifth of the levels. It gave no value for 1 more. The tests of the method as it's run here weren't blind: the calculation, and our rules for which values count, were refined after results on those cases had been seen, though nothing was fitted to them."}, "values": {"host_band_gap_eV": 6.46, "stable_charges": [4, 3, 2, 1, 0, -1, -2], "transition_levels": [{"charges": "+4/+3", "above_valence_band_eV": 2.03, "below_conduction_band_eV": 4.43}, {"charges": "+3/+2", "above_valence_band_eV": 3.36, "below_conduction_band_eV": 3.1}, {"charges": "+2/+1", "above_valence_band_eV": 4.57, "below_conduction_band_eV": 1.89}, {"charges": "+1/0", "above_valence_band_eV": 5.52, "below_conduction_band_eV": 0.94}, {"charges": "0/-1", "above_valence_band_eV": 5.87, "below_conduction_band_eV": 0.59}, {"charges": "-1/-2", "above_valence_band_eV": 6.32, "below_conduction_band_eV": 0.14}], "capture_of_a_carrier": {"charge_before": 2, "captures": "hole", "zero_phonon_line_eV": 3.36, "relaxation_energy_eV": 0.99, "mean_phonon_energy_meV": 80, "huang_rhys_factor": 12.3, "classical_barrier_to_nonradiative_capture_eV": 1.43, "emission_peak_if_radiative_eV": 2.37, "emission_width_at_300_K_eV": 0.69}}}, "DD-RSH-CAM": {"method": {"name": "DD-RSH-CAM supercell at one k-point, with the atoms relaxed from where r²SCAN left them after a search in PBEsol, and also from where the other hybrid did, and corrected for its size, with r²SCAN's changes of energy in a larger supercell of 252 atoms", "program": "Our DFT code, after the semilocal runs in VASP 6.6.1, with our own scripts for the search, the relaxations and the size correction", "known_error": "As it's run here, against 9 measured levels of interstitials (all in Si or Ge), this method was 0.23 eV off on average, or 20% of the gap (54% at worst), and mostly too high, where guessing mid-gap is 26% off. Any that it didn't find in the gap (2) count as at its edge. That missed our pass mark, since it lacked over a fifth of the levels. It gave no value for 1 more. The tests of the method as it's run here weren't blind: the calculation, and our rules for which values count, were refined after results on those cases had been seen, though nothing was fitted to them."}, "values": {"host_band_gap_eV": 8.0, "stable_charges": [4, 3, 2, 1, 0, -2], "further_charges_may_be_stable": true, "transition_levels": [{"charges": "+4/+3", "above_valence_band_eV": 2.92, "below_conduction_band_eV": 5.07}, {"charges": "+3/+2", "above_valence_band_eV": 4.41, "below_conduction_band_eV": 3.58}, {"charges": "+2/+1", "above_valence_band_eV": 5.82, "below_conduction_band_eV": 2.18}, {"charges": "+1/0", "above_valence_band_eV": 6.45, "below_conduction_band_eV": 1.54}, {"charges": "0/-2", "above_valence_band_eV": 7.12, "below_conduction_band_eV": 0.88}], "capture_of_a_carrier": {"charge_before": 2, "captures": "hole", "zero_phonon_line_eV": 4.41, "relaxation_energy_eV": 1.1, "mean_phonon_energy_meV": 81, "huang_rhys_factor": 13.5, "classical_barrier_to_nonradiative_capture_eV": 2.51, "emission_peak_if_radiative_eV": 3.32, "emission_width_at_300_K_eV": 0.73}}}}, "formation_energy_from_the_elements_in_mid_gap": {"about": "The guest comes from its element at 0 K, and any atom that it replaces returns to its own, so no compound limits their chemical potentials. The Fermi level is in the middle of HSE06's gap, and each method has its own lowest charge there. The elements have r²SCAN's structures and magnetic orders in each method, but for weak moments and moves worth under 0.05 eV, and any change that r²SCAN found in a larger supercell is added in each. Unless it's noted otherwise, the r²SCAN and rev-vdW-DF2 values are VASP's, shifted by our DFT code's difference from it on single points in r²SCAN. The HSE06 value comes from the same code and supercells as its levels, with no dispersion forces. The rev-vdW-DF2 value comes from single points in VASP on r²SCAN's structures and spins, at each charge within 0.5 eV of the lowest in r²SCAN. HSE06's and rev-vdW-DF2's formation energies haven't been checked against measurements. HSE06's value rests on elemental Ti, and a hybrid is poorly suited to a metal with partly filled d bands. The shift of VASP's values is 0.25 eV downwards.", "r²SCAN": {"program": "VASP, shifted towards our DFT code", "charge": 3, "energy_eV": 0.86}, "HSE06": {"program": "our DFT code", "charge": 3, "energy_eV": 0.55, "by_charge_with_fermi_level_at_valence_band_top_eV": {"+4": -11.17, "+3": -9.14, "+2": -5.78, "+1": -1.21, "0": 4.31, "−1": 10.18, "−2": 16.49}}, "rev-vdW-DF2": {"program": "VASP, shifted towards our DFT code", "charge": 3, "energy_eV": 1.28}, "agreement": {"on_the_sign": "they agree", "spread_eV": 0.73, "spread_as_percent_of_the_mean_size": 81}}, "explaining_quantities": {"about": "These are for the first supercell, and the charges that came out stable, except those whose energy is only an estimate. Each functional relaxes from the last one's structure, and stops once it's predicted to gain under 8 meV more (16 in r²SCAN, after its first step), so distances may be a few hundredths of an Å off its own minimum, or still the last one's. One k-point can split bonds that should be equal, by as much as 6% for a soft centre in a narrow gap, and so a splitting of that size doesn't show a real distortion. A guest's move off its site may be false too. Orbitals are Kohn–Sham ones at the supercell's one k-point, which misses the band edges, and count from that functional's own valence-band top with no correction for the cell's charge, so they aren't transition levels. The nearest atoms needn't all be bonded.", "host_band_edges_on_r²SCAN's_structure_with_the_mean_potentials_aligned": {"r²SCAN": {"valence_band_top_eV": 0.0, "conduction_band_bottom_eV": 5.23}, "HSE06": {"valence_band_top_eV": -0.82, "conduction_band_bottom_eV": 5.63}}, "host_static_permittivity_in_r²SCAN_principal_values": [11.9, 12.6, 12.6], "r²SCAN": {"moments_and_shares": "within VASP's atomic spheres", "by_charge": {"+4": {"nearest_atoms_Å": {"O": [1.75, 1.92, 1.97, 2.01, 2.02, 2.13]}, "largest_move_of_a_host_atom_Å": 0.93, "the_cell's_moment_μB": 0, "highest_filled_orbital": {"eV": -0.09, "percent_on_the_guest": 0}, "lowest_empty_orbital": {"eV": 3.19, "percent_on_the_guest": 76}}, "+3": {"nearest_atoms_Å": {"O": [1.97, 1.98, 2.0, 2.0, 2.05, 2.05]}, "largest_move_of_a_host_atom_Å": 0.41, "the_cell's_moment_μB": 1, "moment_on_the_guest_μB": 0.73, "highest_filled_orbital": {"eV": 2.2, "percent_on_the_guest": 72}, "lowest_empty_orbital": {"eV": 3.26, "percent_on_the_guest": 80}}, "+2": {"nearest_atoms_Å": {"O": [2.04, 2.04, 2.07, 2.07, 2.1, 2.1]}, "largest_move_of_a_host_atom_Å": 0.37, "the_cell's_moment_μB": 2, "moment_on_the_guest_μB": 1.29, "highest_filled_orbital": {"eV": 3.15, "percent_on_the_guest": 75}, "lowest_empty_orbital": {"eV": 4.2, "percent_on_the_guest": 43}}, "+1": {"is_settled": false, "nearest_atoms_Å": {"O": [2.08, 2.08, 2.11, 2.12, 2.13, 2.13], "Si": [2.59, 2.59]}, "largest_move_of_a_host_atom_Å": 0.37, "the_cell's_moment_μB": 1, "moment_on_the_guest_μB": 0.7, "highest_filled_orbital": {"eV": 3.84, "percent_on_the_guest": 50}, "lowest_empty_orbital": {"eV": 4.86, "percent_on_the_guest": 76}}, "0": {"is_settled": false, "nearest_atoms_Å": {"O": [2.09, 2.09, 2.16, 2.17, 2.25, 2.25], "Si": [2.58, 2.58]}, "largest_move_of_a_host_atom_Å": 0.4, "the_cell's_moment_μB": 2, "moment_on_the_guest_μB": 1.27, "highest_filled_orbital": {"eV": 4.55, "percent_on_the_guest": 80}, "lowest_empty_orbital": {"eV": 5.09, "percent_on_the_guest": 14}}, "-1": {"nearest_atoms_Å": {"O": [2.01, 2.04, 2.1, 2.15, 2.22, 2.22]}, "largest_move_of_a_host_atom_Å": 1.18, "the_cell's_moment_μB": 1, "moment_on_the_guest_μB": 0.65, "highest_filled_orbital": {"eV": 4.06, "percent_on_the_guest": 66}, "lowest_empty_orbital": {"eV": 5.04, "percent_on_the_guest": 19}}, "-2": {"nearest_atoms_Å": {"O": [2.04, 2.12, 2.12, 2.22, 2.23, 2.3]}, "largest_move_of_a_host_atom_Å": 1.19, "the_cell's_moment_μB": 2, "moment_on_the_guest_μB": 1.05, "highest_filled_orbital": {"eV": 4.6, "percent_on_the_guest": 60}, "lowest_empty_orbital": {"eV": 5.19, "percent_on_the_guest": 16}}}}, "HSE06": {"moments_and_shares": "Hirshfeld's and Voronoi's, in our DFT code", "by_charge": {"+4": {"nearest_atoms_Å": {"O": [1.73, 1.91, 1.96, 2.01, 2.01, 2.12]}, "largest_move_of_a_host_atom_Å": 0.93, "the_cell's_moment_μB": 0, "highest_filled_orbital": {"eV": -0.09, "percent_on_the_guest": 0}, "lowest_empty_orbital": {"eV": 4.53, "percent_on_the_guest": 59}}, "+3": {"nearest_atoms_Å": {"O": [1.96, 1.96, 1.99, 1.99, 2.04, 2.05]}, "largest_move_of_a_host_atom_Å": 0.42, "the_cell's_moment_μB": 1, "moment_on_the_guest_μB": 0.71, "highest_filled_orbital": {"eV": 2.1, "percent_on_the_guest": 62}, "lowest_empty_orbital": {"eV": 4.93, "percent_on_the_guest": 61}}, "+2": {"nearest_atoms_Å": {"O": [2.03, 2.03, 2.07, 2.07, 2.09, 2.1]}, "largest_move_of_a_host_atom_Å": 0.36, "the_cell's_moment_μB": 2, "moment_on_the_guest_μB": 1.29, "highest_filled_orbital": {"eV": 3.28, "percent_on_the_guest": 68}, "lowest_empty_orbital": {"eV": 5.58, "percent_on_the_guest": 27}}, "+1": {"nearest_atoms_Å": {"O": [2.06, 2.06, 2.11, 2.11, 2.13, 2.13], "Si": [2.58, 2.58]}, "largest_move_of_a_host_atom_Å": 0.35, "the_cell's_moment_μB": 1, "moment_on_the_guest_μB": 0.7, "highest_filled_orbital": {"eV": 4.27, "percent_on_the_guest": 42}, "lowest_empty_orbital": {"eV": 6.2, "percent_on_the_guest": 15}}, "0": {"nearest_atoms_Å": {"O": [2.05, 2.07, 2.14, 2.17, 2.26, 2.26], "Si": [2.56]}, "largest_move_of_a_host_atom_Å": 0.37, "the_cell's_moment_μB": 2, "moment_on_the_guest_μB": 1.34, "highest_filled_orbital": {"eV": 4.92, "percent_on_the_guest": 28}, "lowest_empty_orbital": {"eV": 6.36, "percent_on_the_guest": 1}}, "-1": {"nearest_atoms_Å": {"O": [2.02, 2.04, 2.08, 2.15, 2.22, 2.23]}, "largest_move_of_a_host_atom_Å": 1.18, "the_cell's_moment_μB": 1, "moment_on_the_guest_μB": 0.72, "highest_filled_orbital": {"eV": 4.45, "percent_on_the_guest": 39}, "lowest_empty_orbital": {"eV": 6.28, "percent_on_the_guest": 10}}, "-2": {"nearest_atoms_Å": {"O": [2.03, 2.08, 2.16, 2.21, 2.22, 2.31]}, "largest_move_of_a_host_atom_Å": 1.18, "the_cell's_moment_μB": 2, "moment_on_the_guest_μB": 1.24, "highest_filled_orbital": {"eV": 4.88, "percent_on_the_guest": 40}, "lowest_empty_orbital": {"eV": 6.37, "percent_on_the_guest": 8}}}}, "DD-RSH-CAM": {"moments_and_shares": "Hirshfeld's and Voronoi's, in our DFT code", "by_charge": {"+4": {"nearest_atoms_Å": {"O": [1.72, 1.9, 1.95, 1.99, 1.99, 2.1]}, "largest_move_of_a_host_atom_Å": 0.93, "the_cell's_moment_μB": 0, "highest_filled_orbital": {"eV": -0.08, "percent_on_the_guest": 0}, "lowest_empty_orbital": {"eV": 6.4, "percent_on_the_guest": 53}}, "+3": {"nearest_atoms_Å": {"O": [1.97, 1.97, 1.99, 1.99, 2.04, 2.04]}, "largest_move_of_a_host_atom_Å": 0.43, "the_cell's_moment_μB": 1, "moment_on_the_guest_μB": 0.76, "highest_filled_orbital": {"eV": 1.79, "percent_on_the_guest": 64}, "lowest_empty_orbital": {"eV": 6.77, "percent_on_the_guest": 49}}, "+2": {"nearest_atoms_Å": {"O": [2.02, 2.02, 2.08, 2.08, 2.1, 2.1]}, "largest_move_of_a_host_atom_Å": 0.36, "the_cell's_moment_μB": 2, "moment_on_the_guest_μB": 1.36, "highest_filled_orbital": {"eV": 3.31, "percent_on_the_guest": 55}, "lowest_empty_orbital": {"eV": 7.25, "percent_on_the_guest": 19}}, "+1": {"nearest_atoms_Å": {"O": [2.05, 2.05, 2.1, 2.11, 2.13, 2.15]}, "largest_move_of_a_host_atom_Å": 0.35, "the_cell's_moment_μB": 1, "moment_on_the_guest_μB": 1.04, "highest_filled_orbital": {"eV": 5.04, "percent_on_the_guest": 24}, "lowest_empty_orbital": {"eV": 7.74, "percent_on_the_guest": 12}}, "0": {"nearest_atoms_Å": {"O": [2.04, 2.06, 2.12, 2.16, 2.27, 2.28]}, "largest_move_of_a_host_atom_Å": 0.34, "the_cell's_moment_μB": 2, "moment_on_the_guest_μB": 1.57, "highest_filled_orbital": {"eV": 5.3, "percent_on_the_guest": 14}, "lowest_empty_orbital": {"eV": 7.89, "percent_on_the_guest": 1}}, "-2": {"nearest_atoms_Å": {"O": [2.02, 2.08, 2.09, 2.16, 2.26, 2.3]}, "largest_move_of_a_host_atom_Å": 1.19, "the_cell's_moment_μB": 0, "moment_on_the_guest_μB": 1.27, "highest_filled_orbital": {"eV": 5.69, "percent_on_the_guest": 6}, "lowest_empty_orbital": {"eV": 7.91, "percent_on_the_guest": 0}}}}}, "structure": {"host": {"relaxed_in": "r²SCAN", "relaxed_by": "our DFT code", "origin_choice": 2, "cell": {"a": 6.623, "c": 5.988}, "sites": [["Zr", "4a", 0, 0.75, 0.125], ["Si", "4b", 0, 0.25, 0.375], ["O", "16h", 0, 0.066, 0.1958]], "starting_structure": "a measured one from the Crystallography Open Database"}, "defect_in_r²SCAN": {"supercell_vectors_Å": [[6.623, -6.623, 5.988], [6.623, 6.623, 5.988], [-6.623, -6.623, 5.988]], "the_16_nearest_atoms_from_the_guest_by_charge_Å": {"+4": [["O", 0.07, 1.66, 0.54], ["O", 1.26, 0.17, -1.44], ["O", -1.64, 0.25, -1.06], ["O", 1.23, -0.51, 1.51], ["O", 0.19, -2.0, -0.23], ["O", -1.66, -0.59, 1.19], ["Si", 1.48, -2.0, 0.83], ["Zr", -2.08, 1.72, 1.0], ["Si", 2.17, 1.55, -1.16], ["Zr", -2.06, -2.0, -0.73], ["O", 2.72, 1.58, 0.32], ["Zr", 1.42, 1.58, 2.35], ["O", -0.69, -1.86, -2.55], ["Si", -1.9, 1.51, -2.13], ["O", -0.69, 1.54, 2.82], ["Zr", 1.45, -1.97, -2.2]], "+3": [["O", -1.93, 0.29, -0.28], ["O", 1.93, 0.28, 0.3], ["O", 0.38, 1.31, -1.46], ["O", -0.38, 1.31, 1.47], ["O", 0.42, -1.65, -1.14], ["O", -0.42, -1.64, 1.15], ["Si", 1.85, 1.6, -0.73], ["Si", -1.85, 1.6, 0.75], ["Zr", -1.85, -1.96, -0.81], ["Zr", 1.85, -1.96, 0.82], ["O", -1.67, -0.59, -2.62], ["O", 1.68, -0.6, 2.64], ["Zr", -1.76, 1.55, -2.28], ["Zr", 1.76, 1.54, 2.3], ["O", -1.79, 2.75, -0.35], ["O", 1.79, 2.75, 0.37]], "+2": [["O", -1.98, 0.38, -0.27], ["O", 1.98, 0.38, 0.28], ["O", 0.46, -1.66, -1.14], ["O", -0.46, -1.65, 1.16], ["O", 0.39, 1.42, -1.5], ["O", -0.38, 1.41, 1.5], ["Si", 1.84, 1.67, -0.74], ["Si", -1.84, 1.67, 0.77], ["Zr", -1.81, -1.86, -0.8], ["Zr", 1.81, -1.86, 0.82], ["O", -1.66, -0.52, -2.63], ["O", 1.67, -0.52, 2.65], ["Zr", -1.74, 1.6, -2.25], ["Zr", 1.74, 1.6, 2.27], ["Si", 1.69, -1.73, -2.24], ["Si", -1.69, -1.73, 2.26]], "+1, not settled": [["O", -2.02, 0.4, -0.27], ["O", 2.02, 0.4, 0.29], ["O", 0.46, -1.7, -1.16], ["O", -0.46, -1.7, 1.17], ["O", 0.4, 1.43, -1.53], ["O", -0.4, 1.43, 1.54], ["Si", -1.83, 1.67, 0.76], ["Si", 1.84, 1.67, -0.74], ["Zr", -1.76, -1.81, -0.78], ["Zr", 1.76, -1.81, 0.8], ["O", -1.65, -0.5, -2.65], ["O", 1.66, -0.5, 2.66], ["Zr", -1.73, 1.61, -2.24], ["Zr", 1.73, 1.61, 2.26], ["Si", 1.69, -1.74, -2.24], ["Si", -1.69, -1.74, 2.26]], "0, not settled": [["O", -2.04, 0.36, -0.23], ["O", 2.03, 0.37, 0.3], ["O", 0.45, -1.76, -1.17], ["O", -0.45, -1.74, 1.21], ["O", 0.47, 1.49, -1.62], ["O", -0.44, 1.46, 1.65], ["Si", -1.83, 1.64, 0.79], ["Si", 1.84, 1.65, -0.73], ["Zr", -1.73, -1.83, -0.74], ["Zr", 1.73, -1.82, 0.79], ["Zr", -1.69, 1.53, -2.2], ["O", -1.67, -0.55, -2.64], ["O", 1.67, -0.54, 2.7], ["Zr", 1.71, 1.55, 2.27], ["Si", 1.69, -1.78, -2.23], ["O", -1.75, 2.8, -0.31]], "-1": [["O", 1.14, 0.16, -1.65], ["O", 0.21, 1.96, 0.53], ["O", 0.26, -2.08, -0.14], ["O", -1.86, 0.37, -1.03], ["O", 1.27, -0.54, 1.74], ["O", -1.73, -0.56, 1.29], ["Si", 1.5, -1.95, 0.91], ["Zr", -1.93, 1.64, 0.92], ["Zr", -1.89, -1.82, -0.64], ["Si", 1.57, 2.63, -0.17], ["O", 2.62, 1.58, 0.54], ["Zr", 1.44, -1.79, -2.14], ["O", -0.67, -1.87, -2.54], ["O", 2.69, -1.84, -0.17], ["Si", -1.93, 1.6, -2.1], ["Zr", 1.43, 1.57, 2.49]], "-2": [["O", 0.17, 2.0, 0.38], ["O", 1.14, 0.15, -1.78], ["O", 0.24, -2.1, -0.23], ["O", -1.87, 0.36, -1.13], ["O", -1.78, -0.57, 1.22], ["O", 1.38, -0.66, 1.72], ["Si", 1.51, -2.0, 0.8], ["Zr", -1.95, 1.61, 0.82], ["Zr", -1.91, -1.81, -0.72], ["O", 2.59, 1.55, 0.41], ["Si", 1.55, 2.62, -0.29], ["Zr", 1.34, 1.5, 2.33], ["Zr", 1.42, -1.79, -2.24], ["O", -0.74, 1.57, 2.74], ["O", 2.68, -1.89, -0.3], ["O", -0.68, -1.87, -2.64]]}}}, "notes": {"on all the methods": ["Charges from +4 to −2 were calculated, in a supercell of 96 atoms whose images lie 11.1 Å apart. There, at one mean-value k-point, away from Γ, VASP relaxed 130 defect structures with PBEsol, and then, with r²SCAN, the best at each charge that the defect held. A relaxation stops, often at its first step in the second functional, once it is predicted to gain under 4 meV more in the first or 8 meV in the second (16 after its first step), and that gain is counted. One that runs out of steps may have up to 50 meV left. The size correction (after Kumagai and Oba) uses a static permittivity of 11.9 to 12.6 by axis. Of the structures in PBEsol, 84 began from random places, at charges of +4, +3, +2, +1, 0, −1 and −2. Where PBEsol left other forms near the best there, the lowest few were relaxed in r²SCAN too. Last, eight in PBEsol began from the best structure of a nearby charge. That stage, with its finds carried to nearby charges, lowered the first supercell's own state by 0.12 eV at −1 and 0.66 eV at −2. Since the first supercell's size can decide between close structures, two more of them, at charges of +4 and +3, were relaxed in r²SCAN in a larger one too. No clearly lower state came of that.", "Only its likeliest places and some random ones were calculated, so a lower one may have been missed.", "A guest that takes a host atom's site, and leaves that atom between the others, can count as this defect too, but the search often misses such forms. The values aren't compared with those of the two as separate defects, which may cost less.", "Only the nearest neighbours are listed, so longer bonds may be left out.", "Every value leaves out spin–orbit coupling, which in r²SCAN hardly changes the host's gap.", "The host was relaxed with its symmetry kept. On a coarser k-mesh that both codes took, VASP's gap with the supercell's PAW files differs from our DFT code's in HSE06 by +0.007 eV (+0.1%), and in DD-RSH-CAM by +0.024 eV (+0.3%).", "DD-RSH-CAM's share of exact exchange comes from the electronic permittivity in r²SCAN, and wasn't made self-consistent. Fitted to the screening in the random-phase approximation on r²SCAN's bands, its inverse range is 1.47 Å⁻¹.", "The search can still miss a lower structure. In 91 settled defects of a random sample, twelve further random starting structures at each charge that they held lowered the least energy at some Fermi level by over 0.1 eV in 11, in r²SCAN's first supercell. The median of those falls was 0.4 eV (17% of the gap), and the largest 1.9 eV. Counting unstable charges too, 27 of 424 states fell by over 0.1 eV. This record's values include no such further random structures.", "At a charge of −1, the stage with random starts replaced the search's earlier state, for a gain of under 0.5 eV. That earlier state didn't go on to any larger supercell or hybrid, where it could be the lower. ", "To scale any error here, 0.1 eV is 1.6% of this crystal's gap in HSE06. The tests and other runs of ours that the methods' notes cite mostly used earlier builds of the programs."], "on r²SCAN": ["Aligned by the mean electrostatic potential, HSE06's valence-band top lies 0.82 eV below r²SCAN's, and its conduction-band bottom 0.40 eV above r²SCAN's, whose gap is 5.23 eV with the supercell's settings. Unless it is said below, a deep level stays put while those edges move, so its depth changes by that edge's shift.", "With r²SCAN, VASP also relaxed the states that are stable or nearly so in a larger supercell, of 252 atoms whose images lie 14.5 Å apart, and corrected them likewise. That changed their energies by +0.17 eV at +4, +0.09 eV at +3, +0.02 eV at +2, 0.00 eV at +1, −0.02 eV at 0, +0.07 eV at −1 and +0.15 eV at −2. The results include those changes, while the structures and the relaxation that follows a capture are the first cell's. Any other charge takes the change of the nearest one that was repeated. Counting from the valence-band top, the first cell alone gave (+4/+3) at 2.23 eV; (+3/+2) at 3.34 eV; (+2/+1) at 4.46 eV; (+1/0) at 5.38 eV; (0/−1) at 5.81 eV; (−1/−2) at 6.05 eV.", "At a charge of +4, it has 6 O at 1.75 to 2.13 Å, and one Si atom has moved 0.9 Å away from it. At a charge of +3, with one unpaired electron and 79% of the atoms' spin on one Ti, it has 6 O at 1.97 to 2.05 Å. At a charge of +2, with two unpaired electrons and 74% of the atoms' spin on one Ti, it has 6 O at 2.04 to 2.10 Å. At a charge of +1, with one unpaired electron and 80% of the atoms' spin on one Ti, it has 6 O at 2.08 to 2.13 Å. At a charge of 0, with two unpaired electrons and 76% of the atoms' spin on one Ti, it has 6 O at 2.09 to 2.25 Å.", "From its element at 0 K, whatever else that would form, it costs 1.25 eV less.", "At a charge of +2 the defect can capture a hole from the valence-band top, which frees 3.27 eV. The atoms then move, by 1.4 amu^½ Å in mass-weighted distance, and give 0.90 eV to phonons, so the emission peaks at 2.37 eV. Of that relaxation, 0.39 eV is the correction for the cell's size, mostly for the ions' polarisation beyond it. The motion and its forces are only those within the cell. By the forces that set off that motion, the phonons' mean energy is 80 meV, and so the Huang–Rhys factor is 11. That makes the band 0.63 eV wide at half its height in the cold, and 0.66 eV at 300 K. The two states' parabolas cross 1.6 eV up, which is the classical barrier to capture without light. Any error in HSE06's gap passes into these energies. Stiff modes rule the phonons' mean energy, so the Huang–Rhys factor is a lower bound. This isn't the light of a transition within Ti's own d or f shells, which wasn't calculated. The hole is taken from its band's edge, though by this method it first traps itself in this crystal, by 0.32 eV, which would lower the zero-phonon line by as much. In our tests of an earlier version of this method in GaN, emission peaks were 0.15 to 0.9 eV too low, or 4 to 26% of its gap.", "Where Ti has a partly filled d or f shell, its levels are less sure, since r²SCAN misplaces such a shell. The spin isn't settled, since in the first supercell, with three unpaired electrons the charge of +1 lies only about 0.12 eV higher than with one; and with no unpaired electrons the charge of 0 lies only about 0.07 eV higher than with two.", "O₂ is taken as no richer than at 1000 K and 1 bar, and all else is at 0 K. With the Fermi level less than 2.52 eV above the valence-band top its energy is below zero, so it would form until it had pushed the Fermi level back.", "The size correction reaches 2.6 eV in the first supercell, so the energy at a charge of +4 and +3 is less sure. The level (−1/−2) lies inside r²SCAN's own conduction band, and would leave the gap if it moved with that edge to HSE06's. By this method, the last electron at a charge of −1 and −2 is bound hardly more deeply, if at all, than one that traps itself in the perfect crystal, which gains 0.57 eV with its self-interaction avoided. So it may belong or pass to the host, and those charges may not be stable. The charge −1 is stable by only 0.11 eV, which is within this method's error, so it may not be stable at all. Its structure at a charge of −1 and −2 isn't described here, and may differ by bonds that are broken or made. HSE06 often makes so wide a gap too narrow, by a few tenths of an eV or, in the widest, by over 2 eV, so levels may lie further from one edge or both than is given, and one just inside the true gap may be missed. The edges' error also passes into the formation energies of charged states, and of those with a shallow or localised carrier.", "The chemical potentials rest on energies at 0 K in r²SCAN, by our DFT code, of the elements, the host and any competing phases, each relaxed within its symmetry and searched for lower magnetic states in small cells. Those phases were picked from lists of known and predicted crystals by earlier calculations and learned potentials' estimates, so one may have been missed. Unmeasured cells that seem to be only the host with a little of the guest weren't counted.", "The potentials depend on a compound of which our lists have no measured structure. If it isn't really so stable, the defect would usually cost less."], "on HSE06": ["Our DFT code then relaxed the perfect cell and twelve of the defect's structures in HSE06, on the same lattice. The perfect cell's atoms moved by up to 0.01 Å, which gained 0.01 eV, and the defect's structures were given the same moves beforehand. The valence-band top and the gap of 6.46 eV are HSE06's by our DFT code for the crystal's own cell, whose atoms were relaxed likewise, but on a k-mesh and with its symmetry kept. That widened the gap by 0.01 eV.", "At each structure's end our DFT code searched for a lower electronic state, with the net spin free. The atoms were held in that search, so it can miss a state that is lower only once they have moved. For the states that count it found none more than 0.03 eV lower.", "At a charge of −2 the defect was also relaxed from the structure and spin that it has in DD-RSH-CAM, which gave no clearly lower state that it holds tightly.", "With r²SCAN, VASP also relaxed the states that are stable or nearly so in a larger supercell, of 252 atoms whose images lie 14.5 Å apart, and corrected them likewise. That changed their energies by +0.17 eV at +4, +0.09 eV at +3, +0.02 eV at +2, 0.00 eV at +1, −0.02 eV at 0, +0.07 eV at −1 and +0.15 eV at −2. HSE06 wasn't run in that cell, and its energies at those charges are given the same changes. Any other charge takes the change of the nearest one that was repeated.", "As the Fermi level rises through the gap, the defect's charge goes from +4 to +3, then +2, then +1, then 0, then −1, then −2. (+4/+3) lies 2.03 eV above the valence-band top and 4.43 eV below the conduction-band bottom. (+3/+2) lies 3.36 eV above the valence-band top and 3.10 eV below the conduction-band bottom. (+2/+1) lies 4.57 eV above the valence-band top and 1.89 eV below the conduction-band bottom. (+1/0) lies 5.52 eV above the valence-band top and 0.94 eV below the conduction-band bottom. (0/−1) lies 5.87 eV above the valence-band top and 0.59 eV below the conduction-band bottom. (−1/−2) lies 6.32 eV above the valence-band top and 0.14 eV below the conduction-band bottom.", "Counting from the valence-band top, the study from r²SCAN's energies, in HSE06's gap of 6.45 eV on r²SCAN's structure, has (+4/+3) at 2.15 eV; (+3/+2) at 3.27 eV; (+2/+1) at 4.45 eV; (+1/0) at 5.36 eV; (0/−1) at 5.90 eV; (−1/−2) at 6.13 eV.", "At a charge of +4, it has 5 O at 1.73 to 2.01 Å, and one Si atom has moved 0.9 Å away from it. At a charge of +3, with one unpaired electron and 72% of the atoms' spin on one Ti, it has 6 O at 1.96 to 2.05 Å. At a charge of +2, with two unpaired electrons and 64% of the atoms' spin on one Ti, it has 6 O at 2.03 to 2.10 Å. At a charge of +1, with one unpaired electron and 70% of the atoms' spin on one Ti, it has 6 O at 2.06 to 2.13 Å. At a charge of 0, with two unpaired electrons and 55% of the atoms' spin on one Ti, it has 6 O at 2.05 to 2.26 Å.", "The defect's own relaxation in HSE06 gained 0.04 eV at +4, 0.02 eV at +3, 0.02 eV at +2, 0.01 eV at +1, 0.03 eV at 0, 0.04 eV at −1 and 0.04 eV at −2.", "At a charge of +2 the defect can capture a hole from the valence-band top, which frees 3.36 eV. The atoms then move, by 1.4 amu^½ Å in mass-weighted distance, and give 0.99 eV to phonons, so the emission peaks at 2.37 eV. Of that relaxation, 0.40 eV is the correction for the cell's size, mostly for the ions' polarisation beyond it. The motion and its forces are only those within the cell. By the forces that set off that motion, the phonons' mean energy is 80 meV, and so the Huang–Rhys factor is 12. That makes the band 0.66 eV wide at half its height in the cold, and 0.69 eV at 300 K. The two states' parabolas cross 1.4 eV up, which is the classical barrier to capture without light. Any error in HSE06's gap passes into these energies. Stiff modes rule the phonons' mean energy, so the Huang–Rhys factor is a lower bound. This isn't the light of a transition within Ti's own d or f shells, which wasn't calculated. This hybrid's light, as it's calculated here, wasn't checked against measurement.", "Where Ti has a partly filled d or f shell, its levels are less sure, since its starting structures and spins come from semilocal functionals, and a hybrid too can misplace such a shell. That near the conduction-band bottom, and at so high a charge, (−1/−2) may not lie in the gap at all, given the error of the correction for the cell's size.", "In the study in r²SCAN, the last electron at a charge of −1 and −2 is bound hardly more deeply, if at all, than one that traps itself in the perfect crystal, which gains 0.57 eV with its self-interaction avoided. So it may belong or pass to the host, and those charges may not be stable. HSE06 often makes so wide a gap too narrow, by a few tenths of an eV or, in the widest, by over 2 eV, so levels may lie further from one edge or both than is given, and one just inside the true gap may be missed."], "on DD-RSH-CAM": ["Our DFT code then relaxed the perfect cell and twelve of the defect's structures in DD-RSH-CAM, on the same lattice. The perfect cell's atoms moved by up to 0.01 Å, which gained 0.12 eV, and the defect's structures were given the same moves beforehand. The valence-band top and the gap of 8.00 eV are DD-RSH-CAM's by our DFT code for the crystal's own cell, whose atoms were relaxed likewise, but on a k-mesh and with its symmetry kept. That narrowed the gap by 0.01 eV. DD-RSH-CAM's share of exact exchange falls from 100% at short range to 26% at long range, which is the inverse of the crystal's electronic permittivity, and is half way between at 0.3 Å. Where a band edge is made of d levels whose shell isn't full, DD-RSH-CAM's gap can be far too wide: by 1 to 3 eV in the monoxides from MnO to NiO (Liu et al., 2020, J. Phys.: Condens. Matter 32, 015502). In our tests it is 0.7 eV too wide in TiO₂, whose shell is empty, and in LiCoO₂, whose cobalt has no moment, it is 6.5 eV where HSE06 gives 4.2.", "At each structure's end our DFT code searched for a lower electronic state, with the net spin free. The atoms were held in that search, so it can miss a state that is lower only once they have moved. At a charge of −2 the state that counts is that search's, with opposed moments and no net spin, and lies 0.21 eV below the state with two unpaired electrons from which the search began, which is part of its gain on relaxing.", "At a charge of −2 the defect was also relaxed from the structure and spin that it has in HSE06, which gave no clearly lower state that it holds tightly.", "With r²SCAN, VASP also relaxed the states that are stable or nearly so in a larger supercell, of 252 atoms whose images lie 14.5 Å apart, and corrected them likewise. That changed their energies by +0.17 eV at +4, +0.09 eV at +3, +0.02 eV at +2, 0.00 eV at +1, −0.02 eV at 0, +0.07 eV at −1 and +0.15 eV at −2. DD-RSH-CAM wasn't run in that cell, and its energies at those charges are given the same changes. Any other charge takes the change of the nearest one that was repeated.", "As the Fermi level rises through the gap, the defect's charge goes from +4 to +3, then +2, then +1, then 0, then −2. (+4/+3) lies 2.92 eV above the valence-band top and 5.07 eV below the conduction-band bottom. (+3/+2) lies 4.41 eV above the valence-band top and 3.58 eV below the conduction-band bottom. (+2/+1) lies 5.82 eV above the valence-band top and 2.18 eV below the conduction-band bottom. (+1/0) lies 6.45 eV above the valence-band top and 1.54 eV below the conduction-band bottom. (0/−2) lies 7.12 eV above the valence-band top and 0.88 eV below the conduction-band bottom. It takes more than one electron at once, but there the charge −1 lies 0.03 eV higher, so near that a negative U isn't shown.", "Counting from the valence-band top, the study from r²SCAN's energies, in HSE06's gap of 6.4 eV, has (+4/+3) at 2.15 eV; (+3/+2) at 3.27 eV; (+2/+1) at 4.45 eV; (+1/0) at 5.36 eV; (0/−1) at 5.90 eV; (−1/−2) at 6.13 eV. That puts (+4/+3) 4.30 eV, (+3/+2) 3.18 eV, (+2/+1) 2.00 eV, (+1/0) 1.09 eV, (0/−1) 0.55 eV and (−1/−2) 0.32 eV below HSE06's conduction-band bottom.", "At a charge of +4, it has 5 O at 1.72 to 1.99 Å, and one Si atom has moved 0.9 Å away from it. At a charge of +3, with one unpaired electron and 76% of the atoms' spin on one Ti, it has 6 O at 1.97 to 2.04 Å. At a charge of +2, with two unpaired electrons and 68% of the atoms' spin on one Ti, it has 6 O at 2.02 to 2.10 Å. At a charge of +1, with one unpaired electron and 55% of the atoms' spin on one Ti, it has 6 O at 2.05 to 2.15 Å. At a charge of 0, with two unpaired electrons and 50% of the atoms' spin on one Ti, it has 6 O at 2.04 to 2.28 Å.", "The defect's own relaxation in DD-RSH-CAM gained 0.15 eV at +4, 0.05 eV at +3, 0.05 eV at +2, 0.06 eV at +1, 0.17 eV at 0, 0.17 eV at −1 and 0.47 eV at −2.", "At a charge of +2 the defect can capture a hole from the valence-band top, which frees 4.41 eV. The atoms then move, by 1.5 amu^½ Å in mass-weighted distance, and give 1.10 eV to phonons, so the emission peaks at 3.32 eV. Of that relaxation, 0.40 eV is the correction for the cell's size, mostly for the ions' polarisation beyond it. The motion and its forces are only those within the cell. By the forces that set off that motion, the phonons' mean energy is 81 meV, and so the Huang–Rhys factor is 14. That makes the band 0.70 eV wide at half its height in the cold, and 0.73 eV at 300 K. The two states' parabolas cross 2.5 eV up, which is the classical barrier to capture without light. Any error in DD-RSH-CAM's gap passes into these energies. Stiff modes rule the phonons' mean energy, so the Huang–Rhys factor is a lower bound. This isn't the light of a transition within Ti's own d or f shells, which wasn't calculated. This hybrid's light, as it's calculated here, wasn't checked against measurement.", "Where Ti has a partly filled d or f shell, its levels are less sure, since its starting structures and spins come from semilocal functionals, and a hybrid too can misplace such a shell.", "In the study in r²SCAN, the last electron at a charge of −2 is bound hardly more deeply, if at all, than one that traps itself in the perfect crystal, which gains 0.57 eV with its self-interaction avoided. So it may belong or pass to the host, and that charge may not be stable."]}, "run_times": ["HSE06 single point, with a search for lower states, in our DFT code, 2 runs (96 to 97 atoms): 385 to 1,447 s each on 8 vCPUs (AMD EPYC, Intel Xeon).", "HSE06 relaxation, with a search for lower states, in our DFT code, 13 runs (96 to 97 atoms): 219 to 6,438 s each on 8 vCPUs (AMD EPYC, Intel Xeon).", "HSE06 band edges of the host in our DFT code (12 atoms): 14 s on 16 vCPUs (AMD EPYC).", "HSE06 relaxation of the host's own cell in our DFT code (12 atoms): 37 s on 8 vCPUs (Intel Xeon).", "HSE06 band edges of the host in our DFT code (12 atoms): 145 s on 8 vCPUs (Intel Xeon).", "DD-RSH-CAM single point, with a search for lower states, in our DFT code, 2 runs (96 to 97 atoms): 680 to 2,759 s each on 8 vCPUs (AMD EPYC, Intel Xeon).", "DD-RSH-CAM relaxation, with a search for lower states, in our DFT code, 13 runs (96 to 97 atoms): 500 to 21,532 s each on 8 vCPUs (AMD EPYC, Intel Xeon).", "DD-RSH-CAM band edges of the host in our DFT code (12 atoms): 18 s on 16 vCPUs (AMD EPYC).", "DD-RSH-CAM relaxation of the host's own cell in our DFT code (12 atoms): 68 s on 8 vCPUs (AMD EPYC).", "DD-RSH-CAM band edges of the host in our DFT code (12 atoms): 216 s on 8 vCPUs (Intel Xeon).", "HSE06 single point of a reference in our DFT code (2 atoms): 37 s on 8 vCPUs (AMD EPYC).", "r²SCAN single point, with a search for lower states, in our DFT code, 8 runs (96 to 97 atoms): 43 to 541 s each on 8 vCPUs (AMD EPYC, Intel Xeon).", "r²SCAN single point of a reference in our DFT code (2 atoms): 6 s on 8 vCPUs (AMD EPYC).", "G₀W₀ of the host in our DFT code (12 atoms): 8 s on 16 vCPUs (AMD EPYC).", "G₀W₀ of a doped supercell in our DFT code (97 atoms): 87 s on 16 vCPUs (AMD EPYC)."]}